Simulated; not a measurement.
{"formula": "SrEu2Al2Ge4", "space_group": "C2/m", "property": "relaxed structure and formation energy", "method": {"name": "r²SCAN", "program": "dft", "known_error": "On alloys and other crystals with few anions or none in our tests, it missed measured formation enthalpies by 0.05 eV per atom and volumes by 1.5% on average. Its competing phases and elements may have used any of our builds. Put on one zero, their energies agreed within 0.13 meV per atom in nine of ten, but about one magnetic run in fifty ended in another state."}, "notes": ["A learned potential took the relaxation's first steps, and DFT finished it. No distortion of lower symmetry was looked for, except any that an order of spins or orbitals brings, so the crystal may be unstable against one.", "The hull is built from a list of measured and predicted phases of these elements, in the same method. Most of those were relaxed by a learned potential and then loosely by DFT, which in a few left the potential's cell as it was.", "The states at the Fermi level are averaged over about 0.1 eV.", "A label such as Ge1 counts that element's sites, in the structure's order.", "Our list of phases has no other structure of this formula, so none was compared.", "r²SCAN puts Eu's filled 4f levels too high, which narrows the gap of a compound of divalent Eu or closes it, and its volume can be 5% too small.", "r²SCAN can choose the wrong magnetic order in a metal."], "caution": "Some of these results are doubtful; see the notes after them.", "structure": {"cell": {"a": 12.319, "b": 4.17, "c": 8.771, "beta": 110.62}, "sites": [["Sr", "2a", 0, 0, 0], ["Eu", "4i", 0.3931, 0, 0.3145], ["Al", "4i", 0.2964, 0, 0.6489], ["Ge", "4i", 0.1027, 0, 0.3928], ["Ge", "4i", 0.287, 0, 0.9446]], "relaxed_in": "r²SCAN", "before_relaxation": {"source": "a calculated one from the Open Quantum Materials Database", "space_group": "C2/m", "cell": {"a": 12.383, "b": 4.166, "c": 8.751, "beta": 110.8}, "sites": [["Sr", "2a", 0, 0, 0], ["Eu", "4i", 0.3936, 0, 0.3153], ["Al", "4i", 0.2961, 0, 0.6485], ["Ge", "4i", 0.1, 0, 0.3946], ["Ge", "4i", 0.2881, 0, 0.9453]]}}, "values": {"formation_energy_eV_per_atom": -0.634, "energy_above_hull_meV_per_atom": 0, "cohesive_energy_eV_per_atom": 3.84, "band_gap_eV": 0.0, "states_at_fermi_level_per_eV_per_atom": 0.15, "unenhanced_sommerfeld_coefficient_mJ_per_K2_per_mol_of_atoms": 0.35, "density_g_per_cm3": 5.8, "volume_Å3_per_atom": 23.43, "magnetic_order": "ferromagnetic", "kind_of_order_is_decided_in_this_method": false, "net_moment_μB_per_formula_unit": 14.01, "dimensions_of_bonding": 3, "is_polar": false, "nearest_neighbours_Å": {"Al–Ge": 2.52, "Ge–Ge": 2.6, "Eu–Ge": 3.04, "Sr–Ge": 3.22}, "neighbours": {"Sr": "8 Ge (2 at 3.22, 4 at 3.25 and 2 at 3.73 Å)", "Eu": "7 Ge at 3.04 to 3.30 Å, 3 Al (2 at 3.23 and 1 at 3.53 Å) and 1 Eu at 3.39 Å [1 more Ge at 3.87 Å]", "Al": "4 Ge (2 at 2.52 and 2 at 2.64 Å), 2 Al at 3.22 Å and 3 Eu (2 at 3.23 and 1 at 3.53 Å)", "Ge1": "3 Al (2 at 2.52 and 1 at 2.64 Å), 4 Eu (2 at 3.20 and 2 at 3.29 Å) and 1 Sr at 3.22 Å [1 more Eu at 3.87 Å]", "Ge2": "2 Ge at 2.60 Å, 1 Al at 2.64 Å, 3 Eu (1 at 3.04 and 2 at 3.30 Å) and 3 Sr (2 at 3.25 and 1 at 3.73 Å)"}, "shortest_distances_of_other_pairs_Å": {"Sr–Al": 3.83}, "lowest_mixture_of_other_formulas": [{"formula": "SrAl2Ge2", "space_group": "P-3m1", "share_of_atoms": 0.556, "formation_energy_eV_per_atom": -0.489, "structure_is_from": "the Materials Project"}, {"formula": "EuGe", "space_group": "Cmcm", "share_of_atoms": 0.444, "formation_energy_eV_per_atom": -0.809, "structure_is_from": "the Materials Project"}], "energy_above_that_mixture_meV_per_atom": -3}, "notes_on_the_results": {"notes": ["The formation energy is relative to fcc Sr (ferromagnetic in r²SCAN, unlike the real metal; the moments lower that metal by about 8 meV per Sr atom), distorted bcc Eu (antiferromagnetic in r²SCAN), fcc Al and diamond Ge.", "The magnetic order is undecided, since the lowest states are too close to rank with confidence.", "It has no gap, as the valence and conduction bands overlap, by at least 0.25 eV."]}, "run_times": {"relaxation_and_ground_state": ["The learned potential PET-OMat, first guess at the structure, which DFT may not use (9 atoms): 10 s on 4 vCPUs (AMD EPYC).", "r²SCAN single point, 3 runs (9 atoms, spin-polarised): from 20 s (60 k-points) to 45 s (144 k-points, light settings) on 4 vCPUs (Intel Xeon), summing to 98 s.", "r²SCAN single point, 16 runs (spin-polarised): from 9 s (9 atoms, 162 k-points, light settings) to 80 s (36 atoms, 48 k-points, light settings) on 16 vCPUs, summing to 6.6 min.", "r²SCAN relaxation (9 atoms, 225 k-points, spin-polarised, 6 steps): 40 s on 16 vCPUs (Intel Xeon).", "r²SCAN single point with band energies, 3 runs (9 atoms, 480 k-points, spin-polarised): from 33 s (bands at 26 k-points) to 56 s (bands at 282 k-points) on 16 vCPUs (Intel Xeon), summing to 2.2 min.", "Together these used 2.6 vCPU-hours."]}}